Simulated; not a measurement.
{"formula": "Zr5AgPb3", "space_group": "P6_3/mcm", "property": "pair of antisites", "of": {"defect": "Ag and Pb on each other's sites", "charge": 0}, "method": {"name": "r²SCAN supercell, relaxed in a fixed cell", "program": "dft", "known_error": "It wasn't checked against measurement; in our tests larger cells changed it by up to 0.52 eV, and may change it by more where the two atoms aren't neighbours or leave their sites."}, "notes": ["Two nearby atoms of unlike elements, from among Ag, Pb and Zr, were exchanged in a supercell of 54 atoms that repeats every 10.7 Å, and all atoms were relaxed in the fixed cell.", "An element's sites are numbered in the order in which the structure lists them.", "The values leave out spin–orbit coupling."], "structure": {"cell": {"a": 8.839, "c": 5.971}, "sites": [["Zr", "4d", "1/3", "2/3", 0], ["Zr", "6g", 0.2796, 0, 0.25], ["Ag", "2b", 0, 0, 0], ["Pb", "6g", 0.622, 0, 0.25]], "relaxed_in": "r²SCAN", "starting_structure": "a calculated one from the Materials Project"}, "values": {"energy_to_exchange_two_nearby_atoms_eV": 0.73}, "ground_state": {"method": "r²SCAN", "program": "dft", "energy_above_hull_meV_per_atom": 0, "magnetic_order": "none"}, "notes_on_the_results": {"notes": ["The cheapest pair is Ag–Pb (3.66 Å), whose exchange takes 0.73 eV.", "The mean distance to the atoms that were nearest to each site goes from 2.91 to 2.94 Å with Pb on Ag's site (6 Zr and 2 Ag, which end at 2.88 to 3.12 Å) and from 3.09 to 3.08 Å with Ag on Pb's site (9 Zr, which end at 2.82 to 3.20 Å).", "One Zr lies 7.8 Å away, about as far as the supercell reaches, yet its bond to one Ag, which is 5.7 Å from the defect, goes from 2.89 to 3.00 Å. So the distortion may be that of the defect and its copies together, and a lone one's may differ. A learned potential (PET-OMat) gave DFT its first guesses, and found no other low minimum by pushing the atoms around this pair, leaving aside any in which it goes back. Also relaxed: Ag–Zr2 (2.89 Å), 0.96 eV higher. That comparison is only on the relaxation's coarser k-points. Further pairs were relaxed only with that potential, which puts Ag–Zr1 (5.10 Å), Pb–Zr1 (3.15 Å), Pb–Zr2 (3.00 Å) and 2 more higher, though it can misrank them."]}, "run_times": {"this_property": ["The learned potential PET-OMat, relaxations of a supercell with an antisite pair (54 atoms, 7 defect positions): 24 s on 16 vCPUs (AMD EPYC).", "r²SCAN relaxation in a fixed cell, 4 runs (54 atoms, 3×3×3 k-mesh): from 76 s to 4.9 min (both of those: 6 steps) on 16 vCPUs, summing to 13 min.", "r²SCAN single point, 5 runs: from 21 s (18 atoms, 384 k-points) to 6.2 min (54 atoms, 3×3×3 k-mesh, spin-polarised) on 16 vCPUs, summing to 17 min.", "r²SCAN single point (18 atoms, 81 k-points): 10 s on 4 vCPUs (AMD EPYC).", "Together these used 8.3 vCPU-hours.", "Its runs, timed or not, include those on the perfect crystal."]}}